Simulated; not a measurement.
{"formula": "PdSeI2", "space_group": "P-1", "property": "electric field gradients and quadrupole couplings", "method": {"name": "r²SCAN+rVV10", "program": "dft", "known_error": "In our tests on 74 crystals, 83 quadrupole couplings of various elements lay typically 10% from the measured ones, and within 25% four times in five, though small ones can be far off."}, "notes": ["The gradients are for atoms at rest. Vzz is the tensor's principal value of largest size. A coupling is the size of eQVzz/h, for the isotope's tabulated quadrupole moment Q (Stone, IAEA, INDC(NDS)-0833, 2021). A site's number counts its element's sites in the structure's order.", "Spin–orbit coupling is left out, which can move the gradients at and beside I. In our tests it moved some heavy elements' by next to nothing, and Bi's in Bi₂Se₃ by over half."], "caution": "The crystal's structure or ground state is in some doubt; see the notes after the results.", "structure": {"cell": {"a": 4.264, "b": 6.988, "c": 9.048, "alpha": 113.9, "beta": 93.18, "gamma": 99.44}, "sites": [["Pd", "2i", 0.2495, 0.2376, 0.4976], ["Se", "2i", 0.1498, 0.8515, 0.3468], ["I", "2i", 0.1858, 0.2235, 0.9258], ["I", "2i", 0.3724, 0.6571, 0.6971]], "relaxed_in": "r²SCAN+rVV10", "starting_structure": "a calculated one, made by putting other elements into a structure from the Materials Project or the Crystallography Open Database and relaxing it with the learned potential PET-OMat"}, "values": {"sites": {"Pd": {"Vzz_1e21_V_per_m2": null}, "Se": {"Vzz_1e21_V_per_m2": 34.8, "asymmetry": 0.09}, "I1": {"Vzz_1e21_V_per_m2": 113, "asymmetry": 0.06, "Vzz_axis": "towards a neighbouring Se", "isotope": "127I", "quadrupole_coupling_size_MHz": 1878, "highest_NQR_line_MHz": 563}, "I2": {"Vzz_1e21_V_per_m2": -33.5, "asymmetry": 0.11, "Vzz_axis": "at 80° to its shortest bond (to Pd)", "isotope": "127I", "quadrupole_coupling_size_MHz": 557, "highest_NQR_line_MHz": 167}}}, "ground_state": {"method": "r²SCAN+rVV10", "program": "dft", "energy_above_hull_meV_per_atom": 16, "magnetic_order": "none"}, "notes_on_the_results": {"notes": ["In 10²¹ V/m², Vzz comes out as −7.07 (asymmetry 0.26) at Pd. That isn't given as a value, since it's what is left of large parts that cancel, on which our codes have disagreed.", "By Löwdin's projections, I1's p orbital along the axis of Vzz holds 1.16 electrons, and the two across it 1.93 each on average; I2's p orbital along the axis of Vzz holds 1.88 electrons, and the two across it 1.65 each on average. These counts move charge from anions to cations, so they compare only between sites with like neighbours, and to about 0.03 electron. In our tests such counts followed large changes of a gradient, but not always those of about 10%.", "The remaining notes are on the crystal's structure and ground state.", "In our tests on compounds of Rh, Ir, Pd, Pt or Au with oxygen or a halogen, so narrow a gap in r²SCAN+rVV10 was typically 45 to 65% narrower than HSE06's, which may itself be too wide."]}, "run_times": {"this_property": ["r²SCAN+rVV10 single point with electric field gradients (8 atoms, 160 k-points): 21 s on 16 vCPUs (Intel Xeon).", "r²SCAN+rVV10 single point (8 atoms, 160 k-points): 26 s on 16 vCPUs (Intel Xeon).", "Together these used 13 vCPU-minutes."]}}